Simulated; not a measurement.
{"formula": "CsGeI3", "space_group": "R3m", "property": "relaxed structure and formation energy", "method": {"name": "r²SCAN+rVV10", "program": "our DFT code", "known_error": "On compounds with a large volume per atom in our tests, it missed measured formation enthalpies by 0.06 eV per atom and volumes by 1.7% on average. Its competing phases and elements may have used any of our builds. Put on one zero, their energies agreed within 0.13 meV per atom in nine of ten, but about one magnetic run in fifty ended in another state."}, "notes": ["The values with spin–orbit coupling rest on a further run, with no atom moved. All the others leave it out. In our tests on six compounds, our DFT code and VASP differed by 0.01 eV per atom on average in the coupling's effect on the formation energy.", "The hull is built from a list of measured and predicted phases of these elements, in the same method. Most of those were relaxed by a learned potential and then loosely by DFT, which in a few left the potential's cell as it was.", "The formation energy is relative to bcc Cs, diamond Ge and solid I₂."], "caution": "Some of these results are doubtful; see the notes after them.", "structure": {"cell": {"a": 8.323, "c": 10.508}, "sites": [["Cs", "3a", 0, 0, 0], ["Ge", "3a", 0, 0, 0.4681], ["I", "9b", 0.1657, 0.8343, 0.3367]], "relaxed_in": "r²SCAN+rVV10", "before_relaxation": {"source": "a measured one from the Crystallography Open Database", "space_group": "R3m", "cell": {"a": 8.358, "c": 10.61}, "sites": [["Cs", "3a", 0, 0, 0], ["Ge", "3a", 0, 0, 0.4706], ["I", "9b", 0.1639, 0.8361, 0.3391]]}}, "values": {"formation_energy_eV_per_atom": -0.933, "energy_above_hull_meV_per_atom": 0, "cohesive_energy_eV_per_atom": 2.77, "band_gap_eV": 0.83, "gap_is_direct": true, "least_direct_gap_eV": 0.83, "density_g_per_cm3": 4.63, "volume_Å3_per_atom": 42.02, "magnetic_order": "none", "formation_energy_with_spin_orbit_eV_per_atom": -0.92, "band_gap_with_spin_orbit_eV": 0.73, "least_direct_gap_with_spin_orbit_eV": 0.73, "dimensions_of_bonding": 3, "is_polar": true, "nearest_neighbours_Å": {"Ge–I": 2.76, "Cs–I": 4.16}, "neighbours": {"Cs": "12 I (6 at 4.16, 3 at 4.23 and 3 at 4.27 Å) [CsI₁₂ cuboctahedron]", "Ge": "6 I (3 at 2.76 and 3 at 3.22 Å)", "I": "2 Ge at 2.76 and 3.22 Å (169° apart) and 4 Cs (2 at 4.16, 1 at 4.23 and 1 at 4.27 Å)"}, "lowest_mixture_of_other_formulas": [{"formula": "Cs4Ge3I10", "space_group": "I4/mmm", "share_of_atoms": 0.85, "formation_energy_eV_per_atom": -1.026, "structure_is_from": "Alexandria"}, {"formula": "GeI2", "space_group": "R-3m", "share_of_atoms": 0.15, "formation_energy_eV_per_atom": -0.307, "structure_is_from": "the Materials Project"}], "energy_above_that_mixture_meV_per_atom": -14}, "measured": ["Measured at an unlisted temperature: a = 8.358 Å and c = 10.610 Å (Stoumpos et al., Journal of the American Chemical Society, 2015; COD 4123710). The relaxed volume is 1.8% smaller. In the measured cell, the relaxed fractional coordinates put every atom within 0.03 Å of its measured place.", "The measured band gap is 1.61 eV, at room temperature, from the absorption edge, on a powder, taken here to be of the form with space group R3m (Morana et al., Chemistry of Materials, 2026).", "A measured gap includes the effects of vibrations and of spin–orbit coupling, which usually narrow it, and an optical one is lower again by the exciton's binding. Where the gap is indirect, a value that isn't said to be direct or indirect may be the lowest direct gap.", "Measured: band gap 1.63 eV.", "Measured: band gap 1.6 eV.", "Measured: band gap 1.51 eV (20 K, band-edge photoluminescence peak).", "Measured: volume 42.79 Å³/atom (293 K, diffraction)."], "notes_on_the_results": {"notes": ["A learned potential took the relaxation's first steps, and DFT finished it. Its relaxation looked for no distortion of lower symmetry, except any that an order of spins or orbitals brings. A separate calculation of its harmonic phonons, in the same method, gave an imaginary mode. That may mean that the crystal would distort at 0 K. These values are for the structure as given.", "Through its 6 I, Ge shares corners with 6 Ge (Ge–I–Ge 169°). That count leaves out Cs.", "Another structure of this formula, one built by analogy with a form of RbGeI₃, in space group P2_12_12_1, lies 9 meV per atom above the crystal.", "The relaxed crystal is itself among the listed phases, one from the Materials Project, and the Materials Project or the COD lists a sample in its space group.", "No moments survive from a start with parallel spins.", "The band gap is direct, at the zone-boundary point k = (0, 0, 1.5). Here k is in the reciprocal axes of the conventional cell.", "At its size, the gap in r²SCAN+rVV10 is typically 20 to 40% too narrow, by our tests, and can be under half the real one."]}, "run_times": {"relaxation_and_ground_state": ["Our DFT code, r²SCAN+rVV10 single point, 2 runs (5 atoms, 54 k-points): 7 s and 13 s (spin-polarised) on 4 vCPUs (AMD EPYC).", "Our DFT code, r²SCAN+rVV10 relaxation, 3 runs (5 atoms, 6 steps): from 13 s (54 k-points) to 23 s (196 k-points) on 4 vCPUs (AMD EPYC), summing to 58 s.", "Our DFT code, r²SCAN+rVV10 single point with band energies, 3 runs (5 atoms, 108 k-points): from 9 s (bands at 4 k-points) to 22 s (bands at 101 k-points) on 4 vCPUs (AMD EPYC), summing to 43 s.", "Our DFT code, r²SCAN+rVV10+SOC single point with band energies (5 atoms, 54 k-points, bands at 9 k-points): 19 s on 4 vCPUs (AMD EPYC).", "Together these used 9.3 vCPU-minutes."]}}